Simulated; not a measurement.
{"formula": "Al8SbAs7", "space_group": "F-43m", "property": "shifts of the vibrations at Γ with pressure", "method": {"name": "harmonic modes at Γ, from force constants by perturbation theory in r²SCAN, in cells with 2% less and more volume, with the shape and atoms relaxed", "program": "The DFT code, with our own scripts for the modes and their slopes", "known_error": "In our tests on 14 insulators without moments, half of 62 measured slopes, all under 10 cm⁻¹ per GPa, were met within 0.4, and nine in ten within 1.1."}, "notes": ["A Grüneisen parameter is −d ln ν/d ln V, and a slope is that times the frequency over the bulk modulus, both at zero pressure and 0 K.", "In our tests, two codes' Grüneisen parameters differed by up to 0.15 for lines above 170 cm⁻¹, and mostly by up to 0.4 for those from 90 to 150, and none under 90 was compared. For a line near 90 cm⁻¹ that pressure softens fast, they were −5.9 and −4.4.", "Polar modes are taken at their transverse frequencies.", "The values leave out spin–orbit coupling.", "The remaining notes are on the crystal's structure and ground state.", "The gap in r²SCAN is typically 20 to 30% too narrow, by our tests.", "With spin–orbit coupling a gap in r²SCAN is usually too narrow, so it needn't be nearer the real one than the gap without."], "structure": {"cell": {"a": 11.485}, "sites": [["Al", "16e", 0.13, 0.13, 0.13], ["Al", "16e", 0.6246, 0.6246, 0.6246], ["Sb", "4a", 0, 0, 0], ["As", "4b", 0.5, 0.5, 0.5], ["As", "24g", 0.5004, 0.25, 0.25]], "relaxed_in": "r²SCAN", "starting_structure": "an ordered model of a disordered alloy, made by putting other elements into a structure from the Materials Project or the Crystallography Open Database and relaxing it with the learned potential PET-OMat"}, "values": {"highest_mode_slope_cm-1_per_GPa": 4.6, "highest_mode_gruneisen_parameter": 0.85, "least_gruneisen_parameter_of_modes_from_50_cm-1": -1.4, "modes": [{"frequency_cm-1": 68, "symmetry": "T2", "allowed_in": "Raman and infrared", "gruneisen_parameter": -1.4, "slope_cm-1_per_GPa": -1.3, "kinetic_energy_and_motion": "Sb 46%, As 34%, Al 20%"}, {"frequency_cm-1": 76, "symmetry": "E", "allowed_in": "Raman", "gruneisen_parameter": -1.3, "slope_cm-1_per_GPa": -1.3, "kinetic_energy_and_motion": "As 74%, Al 26%"}, {"frequency_cm-1": 76, "symmetry": "T1", "allowed_in": "neither Raman nor infrared", "gruneisen_parameter": -1.2, "slope_cm-1_per_GPa": -1.3, "kinetic_energy_and_motion": "As 75%, Al 25%"}, {"frequency_cm-1": 102, "symmetry": "T2", "allowed_in": "Raman and infrared", "gruneisen_parameter": -1.1, "slope_cm-1_per_GPa": -1.6, "kinetic_energy_and_motion": "As 66%, Al 25%"}, {"frequency_cm-1": 104, "symmetry": "T1", "allowed_in": "neither Raman nor infrared", "gruneisen_parameter": -1.2, "slope_cm-1_per_GPa": -1.8, "kinetic_energy_and_motion": "As 73%, Al 27%"}, {"frequency_cm-1": 203, "symmetry": "T2", "allowed_in": "Raman and infrared", "gruneisen_parameter": 0.84, "slope_cm-1_per_GPa": 2.4, "kinetic_energy_and_motion": "As 81%, Sb 17%"}, {"frequency_cm-1": 210, "symmetry": "T2", "allowed_in": "Raman and infrared", "gruneisen_parameter": 1.1, "slope_cm-1_per_GPa": 3.2, "kinetic_energy_and_motion": "As 98%"}, {"frequency_cm-1": 213, "symmetry": "A1", "allowed_in": "Raman", "gruneisen_parameter": 0.96, "slope_cm-1_per_GPa": 2.9, "kinetic_energy_and_motion": "As 99%"}, {"frequency_cm-1": 314, "symmetry": "T1", "allowed_in": "neither Raman nor infrared", "gruneisen_parameter": 1.75, "slope_cm-1_per_GPa": 7.6, "kinetic_energy_and_motion": "Al 73%, As 27%; stretches Al–As"}, {"frequency_cm-1": 321, "symmetry": "T2", "allowed_in": "Raman and infrared", "gruneisen_parameter": 1.68, "slope_cm-1_per_GPa": 7.4, "kinetic_energy_and_motion": "Al 76%, As 22%; stretches Al–As"}, {"frequency_cm-1": 336, "symmetry": "E", "allowed_in": "Raman", "gruneisen_parameter": 1.47, "slope_cm-1_per_GPa": 6.8, "kinetic_energy_and_motion": "Al 75%, As 25%; stretches Al–As"}, {"frequency_cm-1": 339, "symmetry": "T2", "allowed_in": "Raman and infrared", "gruneisen_parameter": 1.34, "slope_cm-1_per_GPa": 6.3, "kinetic_energy_and_motion": "Al 78%, As 20%; stretches Al–As"}, {"frequency_cm-1": 343, "symmetry": "T1", "allowed_in": "neither Raman nor infrared", "gruneisen_parameter": 1.41, "slope_cm-1_per_GPa": 6.7, "kinetic_energy_and_motion": "Al 74%, As 26%; stretches Al–As"}, {"frequency_cm-1": 352, "symmetry": "T2", "allowed_in": "Raman and infrared", "gruneisen_parameter": 1.06, "slope_cm-1_per_GPa": 5.1, "kinetic_energy_and_motion": "Al 78%"}, {"frequency_cm-1": 365, "symmetry": "T2", "allowed_in": "Raman and infrared", "gruneisen_parameter": 1.16, "slope_cm-1_per_GPa": 5.8, "kinetic_energy_and_motion": "Al 95%; stretches Al–As"}, {"frequency_cm-1": 366, "symmetry": "A1", "allowed_in": "Raman", "gruneisen_parameter": 1.09, "slope_cm-1_per_GPa": 5.5, "kinetic_energy_and_motion": "Al 99%; stretches Al–As"}, {"frequency_cm-1": 383, "symmetry": "E", "allowed_in": "Raman", "gruneisen_parameter": 0.99, "slope_cm-1_per_GPa": 5.2, "kinetic_energy_and_motion": "Al 99%; stretches Al–As"}, {"frequency_cm-1": 394, "symmetry": "A1", "allowed_in": "Raman", "gruneisen_parameter": 0.85, "slope_cm-1_per_GPa": 4.6, "kinetic_energy_and_motion": "Al 100%; stretches Al–Sb and Al–As"}], "bulk_modulus_GPa": 72}, "ground_state": {"method": "r²SCAN", "program": "dft", "energy_above_hull_meV_per_atom": 20, "magnetic_order": "none"}, "notes_on_the_results": {"notes": ["A separate calculation of its harmonic spectrum, by frozen waves, found no imaginary mode at its own wavevectors."]}, "run_times": {"this_property": ["r²SCAN relaxation in a fixed cell, 3 runs (16 atoms, 5×5×5 k-mesh): from 9 s to 11 s (both of those: 3 steps) on 16 vCPUs (AMD EPYC), summing to 31 s.", "r²SCAN DFPT Γ-point phonons with their ground state, 3 runs (16 atoms, 4×4×4 k-mesh): 36 to 48 s each on 16 vCPUs (AMD EPYC), summing to 2.1 min.", "Together these used 42 vCPU-minutes."]}}